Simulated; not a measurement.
{"formula": "Bi2Se3", "space_group": "Pnma", "property": "lattice thermal conductivity", "of": {"temperature_K": 300}, "method": {"name": "the phonons' Boltzmann equation with three-phonon, four-phonon and isotope scattering, and wave-like tunnelling between branches, on forces from r²SCAN+rVV10", "program": "The DFT code, phono3py 4.13 and FourPhonon 1.3, with our own scripts for the force constants", "known_error": "In our test of r²SCAN+rVV10 near 300 K on 14 crystals of layers or chains, and none of molecules, it was typically a factor of 1.4 from the measured value, and mostly too high."}, "notes": ["The conductivity is a mean over directions, for the perfect lattice as it is at 0 K, whether or not that survives to this temperature.", "The force constants were fitted to the forces in 70 randomly displaced supercells, with Born charges found by perturbation theory with r²SCAN.", "The strongest bonds set the cubic forces' share, which says little of a loosely held atom.", "The carriers' medians are weighted by the heat that each mode carries, and that of the free path needn't be the product of the other two. These medians follow whichever modes still carry the heat, so more scattering can raise them.", "Branches are counted from the lowest at each wavevector.", "The phonons' mesh has 325 wavevectors, and a listed mode's share of the heat is that of all its equivalent wavevectors together. The modes nearest Γ also stand for the longer waves that the mesh misses, so their shares, and those of the lowest frequencies, depend on the mesh.", "Tunnelling between branches is in the conductivity, and is left out of the shares of the heat and of the medians.", "The grains' walls are taken to scatter every phonon.", "An element's sites are numbered in the order in which the structure lists them.", "Wavevectors q are in the reciprocal axes of the conventional cell.", "The vibrations are calculated without spin–orbit coupling, which can shift them with such heavy atoms.", "The remaining notes are on the crystal's structure and ground state.", "A real form can lie above another if it is made at high pressure or temperature. DFT can also misrank two forms, as r²SCAN puts rutile above anatase, and hcp Co above bcc.", "Without spin–orbit coupling, the gap in r²SCAN+rVV10 of a compound of Pb, Bi or Po can be far wider than the real one, as it is in PbTe and Bi₂Te₃.", "With spin–orbit coupling a gap in r²SCAN+rVV10 is usually too narrow, so it needn't be nearer the real one than the gap without."], "caution": "Some of these results are doubtful; see the notes after them.", "structure": {"cell": {"a": 11.963, "b": 4.121, "c": 11.541}, "sites": [["Bi", "4c", 0.0147, 0.25, 0.171], ["Bi", "4c", 0.3449, 0.25, 0.9614], ["Se", "4c", 0.0534, 0.25, 0.633], ["Se", "4c", 0.2161, 0.25, 0.3027], ["Se", "4c", 0.3745, 0.25, 0.5531]], "relaxed_in": "r²SCAN+rVV10", "starting_structure": "a measured one from the Crystallography Open Database"}, "values": {"conductivity_W_per_m_K": 0.92, "conductivity_by_axis_W_per_m_K": {"a": null, "b": 1.4, "c": null}, "isotopically_pure_conductivity_W_per_m_K": 0.92, "conductivity_in_100_nm_grains_W_per_m_K": 0.76, "frequency_below_which_heat_is_carried_in_100_nm_grains_cm-1": {"50%": 29, "90%": 98}, "percent_of_heat_by_the_lowest_three_branches_in_100_nm_grains": 46, "lattice_thermal_diffusivity_mm2_per_s": 0.64, "isochoric_heat_capacity_MJ_per_m3_K": 1.42, "heat_carriers": {"median_free_path_nm": 15, "median_speed_km_per_s": 1.3, "median_lifetime_ps": 11, "percent_of_heat_capacity_that_carries_half_the_heat": 1.2}, "frequency_below_which_heat_is_carried_cm-1": {"50%": 24, "90%": 82}, "percent_of_heat_by_frequency_cm-1": {"0 to 20": 37, "20 to 40": 36, "40 to 60": 11, "60 to 80": 6, "80 to 100": 3, "100 to 120": 4, "over 120": 4}, "percent_of_heat_by_branch": {"1": 19, "2": 20, "3": 16, "4": 8, "5": 4, "6": 2, "7 to 60": 31}, "modes_that_carry_the_most_heat": [{"branch": 3, "at": "q = (0, 1/13, 0)", "equivalent_wavevectors": 2, "frequency_cm-1": 19, "speed_km_per_s": 3.0, "lifetime_ps": 37, "percent_of_heat": 4.2}, {"branch": 3, "at": "q = (1/5, 1/13, 0)", "equivalent_wavevectors": 4, "frequency_cm-1": 20, "speed_km_per_s": 2.7, "lifetime_ps": 19, "percent_of_heat": 2.7}, {"branch": 1, "at": "q = (0, 0, 1/5)", "equivalent_wavevectors": 2, "frequency_cm-1": 10, "speed_km_per_s": 1.7, "lifetime_ps": 75, "percent_of_heat": 2.4}, {"branch": 2, "at": "q = (1/5, 1/13, 1/5)", "equivalent_wavevectors": 8, "frequency_cm-1": 15, "speed_km_per_s": 1.5, "lifetime_ps": 29, "percent_of_heat": 2.3}, {"branch": 3, "at": "q = (0, 0, 1/5)", "equivalent_wavevectors": 2, "frequency_cm-1": 16, "speed_km_per_s": 2.7, "lifetime_ps": 23, "percent_of_heat": 1.9}, {"branch": 4, "at": "q = (0, 1/13, 1/5)", "equivalent_wavevectors": 4, "frequency_cm-1": 26, "speed_km_per_s": 2.8, "lifetime_ps": 12, "percent_of_heat": 1.9}, {"branch": 2, "at": "q = (1/5, 0, 0)", "equivalent_wavevectors": 2, "frequency_cm-1": 9, "speed_km_per_s": 1.5, "lifetime_ps": 77, "percent_of_heat": 1.9}, {"branch": 2, "at": "q = (0, 0, 1/5)", "equivalent_wavevectors": 2, "frequency_cm-1": 10, "speed_km_per_s": 1.7, "lifetime_ps": 56, "percent_of_heat": 1.8}], "heat_capacity_weighted_anharmonic_linewidth_percent_of_frequency": 3.8, "cubic_forces_at_classical_thermal_displacements_percent_of_harmonic": 20, "four_phonon_percent_of_heat_carrying_phonons_scattering": 8, "tunnelling_percent_of_conductivity": 18}, "measured": ["Measured on Bi2Se3 (R-3m): thermal conductivity 1.34 W/(m K) (300 K).", "Measured on Bi2Se3 (R-3m): thermal conductivity 2.5 W/(m K) (in the basal plane, 300 K).", "Measured on Bi2Se3 (R-3m): thermal conductivity 0.024 W/(cm K), or 2.4 W/(m K) (298 K, lattice part).", "Measured on Bi2Se3 (R-3m): thermal conductivity 1.74 W/(m K) (in the basal plane, 300 K, less the electrons' part, lattice part).", "Measured on Bi2Se3 (R-3m): thermal conductivity 1.8 W/(m K) (300 K, less the electrons' part).", "Measured on Bi2Se3 (R-3m): thermal conductivity 1.63 W/(m K) (roughly, in the basal plane, the lattice's part, at room temperature, on a bulk sample)."], "ground_state": {"method": "r²SCAN+rVV10", "program": "dft", "energy_above_hull_meV_per_atom": 11, "magnetic_order": "none"}, "notes_on_the_results": {"notes": ["The lowest value by direction isn't settled, since much of it is tunnelling between modes, which this method overestimates across weakly bound layers or chains. So only the highest counts as a value.", "The conductivity would be 7% higher without four-phonon scattering, and 2% lower in the relaxation-time approximation.", "Our own correction for the longest sound waves, which phono3py's mesh samples poorly, gives 11% of the conductivity.", "Tunnelling isn't calculated again for the mean values without four-phonon scattering, with one isotope of each element and in grains, but is held at 0.17 W/(m K).", "By the fitted force constants, the lowest optical mode at Γ is 13 cm⁻¹, moving the atoms mostly along b, with 66% of its kinetic energy on Bi (40% on Bi2 and 26% on Bi1) and 34% on Se (11% on Se3 and 11% on Se1); and the lowest mode of the waves that double the cell, at q = (1/2, 0, 0), is 9 cm⁻¹, moving the atoms mostly along b, with 66% of its kinetic energy on Bi (37% on Bi2 and 28% on Bi1) and 34% on Se (12% on Se2 and 11% on Se3). Under 40 cm⁻¹ the fit can be off by tens of cm⁻¹, and can hide a weak instability.", "A separate calculation of its harmonic spectrum, by frozen waves, found no imaginary mode at its own wavevectors.", "The remaining notes are on the crystal's structure and ground state.", "The crystal lies 11 meV per atom above another structure of this formula, a measured one (COD 9011965) in space group R-3m.", "The ground state's band edges weren't searched for again with spin–orbit coupling, so its gap with that may be too wide."]}, "run_times": {"this_property": ["Drawing of randomly displaced supercells: 2 s on 4 vCPUs (Intel Xeon).", "r²SCAN+rVV10 single point, 74 runs: from 19 s (80 atoms, 2 k-points) to 2.4 min (100 atoms, 2×2×2 k-mesh) on 16 vCPUs, summing to 61 min.", "r²SCAN DFPT permittivity and Born charges with their ground state (20 atoms, 40 k-points, further k-points of its own for the field's response): 2.7 min on 16 vCPUs (AMD EPYC).", "phono3py and FourPhonon, phonon Boltzmann transport with three-phonon scattering and randomly sampled four-phonon processes, after a fit of force constants to given forces (20 atoms, 325 three-phonon q-points): 3.9 min on 16 vCPUs (AMD EPYC).", "Together these used 18 vCPU-hours."]}}